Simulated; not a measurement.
{"formula": "Sr3Mn2RhO9", "space_group": "P-3m1", "property": "electric field gradients and quadrupole couplings", "method": {"name": "r²SCAN+U (U = 1.7 eV on Mn)", "program": "dft", "known_error": "In our tests on 74 crystals, none a known magnet or with a U, 83 quadrupole couplings lay typically 10% from the measured ones, but small ones can be far off, and in four salts with nearly degenerate d orbitals Fe's Mössbauer splittings were mostly 1.6 to 3 times too large."}, "notes": ["The gradients are for atoms at rest. Vzz is the tensor's principal value of largest size. A coupling is the size of eQVzz/h, for the isotope's tabulated quadrupole moment Q (Stone, IAEA, INDC(NDS)-0833, 2021). A site's number counts its element's sites in the structure's order.", "The gradients are those of the magnetic state, whose order, uneven filling of the orbitals or slight distortion can give a site a gradient or an asymmetry that the structure's symmetry forbids. Where it makes a site's atoms differ, the largest is given. An NQR line leaves out the hyperfine field of that order, which would split it.", "The remaining notes are on the crystal's structure and ground state.", "r²SCAN+U can choose the wrong magnetic order, or give one to a crystal that really has none."], "caution": "Some of these results are doubtful; see the notes after them.", "structure": {"cell": {"a": 5.45, "c": 6.689}, "sites": [["Sr", "1a", 0, 0, 0], ["Sr", "2d", "1/3", "2/3", 0.3311], ["Mn", "2d", "1/3", "2/3", 0.8385], ["Rh", "1b", 0, 0, 0.5], ["O", "3e", 0.5, 0, 0], ["O", "6i", 0.1699, 0.8301, 0.6702]], "relaxed_in": "r²SCAN+U (U = 1.7 eV on Mn)", "starting_structure": "a calculated one from the Alexandria database"}, "values": {"sites": {"Sr1": {"Vzz_1e21_V_per_m2": 1.77, "asymmetry": 0.0, "isotope": "87Sr", "quadrupole_coupling_size_MHz": 13.0, "highest_NQR_line_MHz": 2.17}, "Sr2": {"Vzz_1e21_V_per_m2": -0.69, "asymmetry": 0.0, "isotope": "87Sr", "quadrupole_coupling_size_MHz": 5.12, "highest_NQR_line_MHz": 0.854}, "Mn": {"Vzz_1e21_V_per_m2": -0.05, "asymmetry": 0.0, "Vzz_axis": "along c", "isotope": "55Mn", "quadrupole_coupling_size_MHz": 0.373, "highest_NQR_line_MHz": 0.112}, "Rh": {"Vzz_1e21_V_per_m2": 0.94, "asymmetry": 0.0}, "O1": {"Vzz_1e21_V_per_m2": 12.1, "asymmetry": 0.0, "isotope": "17O", "quadrupole_coupling_size_MHz": 7.49, "highest_NQR_line_MHz": 2.25}, "O2": {"Vzz_1e21_V_per_m2": 12.7, "asymmetry": 0.01, "isotope": "17O", "quadrupole_coupling_size_MHz": 7.85, "highest_NQR_line_MHz": 2.35}}}, "ground_state": {"method": "r²SCAN+U", "program": "dft", "energy_above_hull_meV_per_atom": 56, "magnetic_order": "ferromagnetic"}, "notes_on_the_results": {"notes": ["By Löwdin's projections, Mn's d orbitals hold 5.00 electrons, and dxy + dx²−y² − (dxz + dyz)/2 − dz² is 0.00, with z along the axis of Vzz. These counts move charge from anions to cations, so they compare only between sites with like neighbours, and to about 0.03 electron. A positive imbalance makes Vzz more positive, but uneven p orbitals, which aren't counted, often outweigh it.", "At Sr1, Sr2, Rh, O1 and O2, a coarser mesh of k-points may change the gradient by up to a quarter, or by 0.04 × 10²¹ V/m² where it is small.", "The remaining notes are on the crystal's structure and ground state.", "The electrons with a U may settle in several states, and this is the lowest that a search found in this cell.", "The crystal comes out as a metal with its U, which suits insulators: a U favours moments, and an order of charges or orbitals that would open a gap can be missed.", "The ground state leaves out spin–orbit coupling, which is strong on Rh, and can change or remove the moments, and with them the order and any gap."]}, "run_times": {"this_property": ["r²SCAN+U single point with electric field gradients, 2 runs (15 atoms, spin-polarised): 23 s (486 k-points) and 35 s (1,152 k-points) on 16 vCPUs (AMD EPYC).", "r²SCAN+U single point (15 atoms, 486 k-points, spin-polarised): 22 s on 16 vCPUs (AMD EPYC).", "Together these used 21 vCPU-minutes."]}}